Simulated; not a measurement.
{"formula": "C10H8Br2CuN2", "space_group": "C2/c", "property": "effective masses", "method": {"name": "r²SCAN+rVV10 without spin–orbit coupling or phonons, as the bare bands' conductivity masses, averaged over each edge's carriers at 300 K", "program": "The DFT code and BoltzTraP2 26.3.1"}, "notes": ["A carrier's mass is the harmonic mean over directions.", "The distance to the next band is the least at one k-point, among the states within 0.1 eV of the edge.", "A density-of-states mass is that of one band with both spins which would hold as many carriers.", "The moments are held in their order, which a real crystal may have lost at 300 K. Another order, even of nearly the same energy, can halve or double a heavy mass.", "Values are capped at 50 mₑ. A heavier mass is only rough, and the interpolation's noise can make it far too light.", "Coordinates of k are in the reciprocal axes of the conventional cell.", "The remaining notes are on the crystal's structure and ground state.", "r²SCAN binds monovalent Cu in halides too weakly against divalent Cu and the metal, by 0.3 to 0.5 eV for each Cu atom in our tests against measurement. So it makes the real CuCl, CuBr and CuI unstable, and halides with less Cu too stable.", "Without a U, the gap in r²SCAN+rVV10 of a compound with moments on an open d shell can be several times too narrow.", "r²SCAN+rVV10 can choose the wrong magnetic order, or give one to a crystal that really has none."], "caution": "Some of these results are doubtful; see the notes after them.", "structure": {"cell": {"a": 16.248, "b": 9.267, "c": 7.33, "beta": 109.12}, "sites": [["N", "8f", 0.0736, 0.2414, 0.3945], ["H", "8f", 0.06, 0.3963, 0.8512], ["H", "8f", 0.1699, 0.1247, 0.5888], ["H", "8f", 0.2005, 0.4137, 0.1137], ["H", "8f", 0.257, 0.3422, 0.7422], ["Cu", "4e", 0, 0.0754, 0.25], ["C", "8f", 0.0415, 0.3728, 0.3288], ["C", "8f", 0.0857, 0.4987, 0.4062], ["C", "8f", 0.1484, 0.2329, 0.5406], ["C", "8f", 0.1645, 0.489, 0.5546], ["C", "8f", 0.1962, 0.354, 0.6244], ["Br", "8f", 0.0948, 0.1093, 0.9435]], "relaxed_in": "r²SCAN+rVV10", "starting_structure": "a measured one from the Crystallography Open Database"}, "values": {"electron_mass_mₑ": 12, "electron_masses_by_direction_mₑ": {"at 28° from [101]": 8.1, "along b": 9.5, "at 15° from [10−1]": "over 50"}, "electron_density_of_states_mass_mₑ": 9.9, "effective_density_of_conduction_states_at_300_K_per_cm3": 7.8e+20, "conduction_bottom_at": "near k = (0.08, 0.39, −0.03)", "distance_to_the_next_conduction_band_of_its_spin_eV": 0.0, "distance_to_the_conduction_bottom_of_the_other_spin_eV": 0.55, "hole_mass_mₑ": 5.3, "hole_masses_by_direction_mₑ": {"at 24° from [101]": 2.3, "along b": 9.0, "at 19° from [10−1]": 41}, "hole_density_of_states_mass_mₑ": 4.1, "effective_density_of_valence_states_at_300_K_per_cm3": 2.1e+20, "valence_top_at": "zone-boundary point k = (1, 0, 0)", "distance_to_the_next_valence_band_of_its_spin_eV": 0.0, "distance_to_the_valence_top_of_the_other_spin_eV": 0.17}, "ground_state": {"method": "r²SCAN+rVV10", "program": "dft", "energy_above_hull_meV_per_atom": 244, "magnetic_order": "ferromagnetic", "kind_of_order_is_decided_in_this_method": false}, "notes_on_the_results": {"notes": ["Electrons, whose edge lies at a point near k = (0.08, 0.39, −0.03): 8.10 mₑ at 28° from [101], 9.50 along b and 81 at 15° from [10−1], with a harmonic mean of 12.4. Their density-of-states mass, that of one band with both spins which would hold as many carriers as all their valleys do, is 9.88 mₑ. At the edge's own wavevector, the next band of its spin lies 0.05 eV higher. Among the states within 0.1 eV of the edge, that vertical distance falls to zero. The other spin's edge lies about 0.55 eV higher.", "The gap of these bands, 1.25 eV, is well under HSE06's, 2.88, but HSE06 can overstate the gaps of such compounds, so either may be the nearer.", "The remaining notes are on the crystal's structure and ground state.", "The magnetic order is undecided, since the lowest states are too close to rank with confidence.", "The gap depends on the order: in r²SCAN+rVV10 and on the same k-points, another state, with opposed spins and no net moment, has a gap that is 0.11 eV wider."], "on_the_method": {"known_error": "We have no test on magnets or on crystals of molecules or on bands as narrow as its electrons' and holes', whose masses depend strongly on the functional, and whose real carriers often hop as small polarons."}}, "run_times": {"this_property": ["r²SCAN+rVV10 single point with band energies, 5 runs (46 atoms, 80 k-points, spin-polarised): from 16 s (bands at 1 k-point) to 94 s (bands at 320 k-points) on 16 vCPUs, summing to 4.5 min.", "BoltzTraP2, band interpolation and Boltzmann transport (46 atoms, 7 bands, 265 irreducible k-points): 4 s on 4 vCPUs (AMD EPYC).", "Together these used 72 vCPU-minutes."]}}